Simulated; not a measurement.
{"fragment": "Cl", "formula": "Cl", "covered_by": "Cl*, 10 in the cell, or 8.1 a nm²", "face": "tetragonal MoSi₂(112)", "about": "Part of a network of reactions for the thermal atomic layer deposition of MoSi2 on itself. The slab was cut from the crystal at rev-vdW-DF2's lattice (a = 3.215, c = 7.867 Å), and is 8.3 Å thick, with its lowest 57% of atoms held and Si outermost. In rev-vdW-DF2 it had the lowest surface energy of 19 endings of 9 low-index faces that aren't polar, each in its smallest cell, at chemical potentials midway between those of the film's equilibria with its two neighbouring solids. In rev-vdW-DF2's tests of this slab with Cl, CO and an adatom, a finer k-mesh than the energies' moved an energy of adsorption by up to 0.02 eV (1.8%), a wider cell (where the site was the same) by 0.03 eV (2.3%), and more held layers by 0.09 eV (7.4%), where the percentages are of those energies' mean size. Its outer atoms shift off their symmetric places, in patterns that lie within 0.02 eV a cell of one another. The film is taken to be this form of the crystal, though it may grow in another, or be amorphous.", "method": "Plane-wave PAW DFT in our DFT code. rev-vdW-DF2 made the structures and vibrations, from starts that learned potentials proposed, and r²SCAN+rVV10, optB88-vdW and RPBE are single points on those structures. optB88-vdW is close kin to rev-vdW-DF2, so their agreement shows little. RPBE has no dispersion, so it binds large fragments too weakly, to the slab and to each other. A star marks what is adsorbed. Energies are electronic, with no zero-point energy unless they say so. PET-MAD ran with D3 dispersion. The slab is Mo24Si60, with its lowest 48 atoms held, in a cell of 1.24 nm² by 25 Å, with a dipole correction. Its k-mesh is 2×2 shifted for structures and 3×3 for energies, which are extrapolated from a Gaussian smearing of 0.2 eV. Each energy had a search for lower electronic states. rev-vdW-DF2's also tested for a magnet, and the other methods have spin only where it found one. In a bond or a structure the slab's atoms are marked (s) and the layer's (l), and z is from the slab's highest atom under the layer alone. Atoms count as bonded within 1.22 times the sum of their covalent radii plus 0.1 Å, and hollows of different stacking aren't told apart. Wavenumbers are with the slab held still, so by the reduced mass the stretch of a bond to one of its atoms is too low, by up to about half where that atom is much the lighter. The layer is held still too, so the stretch of a heavy atom's bond to one of its light atoms can be several times too low. The layer's copies are spectators, and whatever the equation names is added to them. Every structure has that same count, which stay whole on the slab but are arranged anew, and its energy is taken against the layer alone, as its own search arranged it, which needn't be the lowest way. What is added can squeeze the spectators into the rest of a small cell, which can cost more than on a wide face at this coverage. Only a metal atom that is added, bare or in a complex, may bond to spectators, and not if one of its ligands is their like. Any other bond to one counts as another species, and so as another step. Whether such a layer would form, or last at a process's temperature, isn't tested here.", "the_layer_alone_in_rev-vdW-DF2": {"copies_by_their_bonds": {"Cl to 1 Si": 7, "Cl to 1 Mo and 1 Si": 3}, "it_rebuilds_the_face": "It moves atoms of the slab by up to about 1.3 Å."}, "known_errors": ["Against 9 binding energies of H, O and small molecules on Ru, Rh and Ir, derived from measurements, the mean absolute error was 0.33 eV (29% of the mean size) in rev-vdW-DF2, 0.49 (43%) in r²SCAN+rVV10, 0.33 (29%) in optB88-vdW and 0.29 (25%) in RPBE. In rev-vdW-DF2, all of them were too strong. RPBE's error is mostly that of NH₃ and two alkanes, which it binds too weakly or not at all. In rev-vdW-DF2, 7 differences between them of over 0.2 eV (0.61 on average) were 25% off, and 100% had the right sign. So rev-vdW-DF2 missed our pass mark (0.2 eV and 25%, with differences under 50% off and 85% right in sign). Trends between faces are barely tested. No measured case had a halogen, a precursor or a large ligand, or was on Mo or a compound.", "That check is of clean faces. Among spectators only two values were checked, water's binding among O on Ru and CO's barrier to burning among O on Rh (with 0.44 of a layer, against the measured 0.5), and the mean absolute error was 0.18 eV (20% of the mean size) in rev-vdW-DF2, 0.33 (37%) in r²SCAN+rVV10, 0.18 (21%) in optB88-vdW and 0.27 (30%) in RPBE. These are too few for a pass.", "A lower arrangement may exist. A fragment that is no step's reactant has seldom had such a start.", "Of 161 random states and tops on covered faces, a search twice as long from another seed found one lower by over 0.1 eV for 29 (18%), by 1.12 eV at most, and only a higher one for 25. It found one for 1 of the 2 that had none.", "In 14 random cases with no spin in the narrower cells, VASP's r²SCAN+rVV10 gave the saddles' heights over their two ends within 0.008 eV of this program's on average (1.0% of their mean size), and 0.04 eV at worst."], "search": "The learned potential PET-MAD relaxed 124 starts, and then 64 changes to the lowest. Some were set aside, as one of the slab's atoms left its site (12 starts). Another learned potential relaxed the lowest again. DFT relaxed 5 of the proposed structures.", "reaction": "Cl(g) → Cl*", "its_energy_eV": {"covered": {"rev-vdW-DF2": -2.54, "r²SCAN+rVV10": -2.6, "optB88-vdW": -2.49, "RPBE": -1.74, "range": "0.86 eV, 37% of their mean size (0.11 eV without RPBE)", "signs": "agree"}, "clean": {"rev-vdW-DF2": -3.78, "r²SCAN+rVV10": -3.88, "optB88-vdW": -3.77, "RPBE": -3.45}}, "rise_from_the_clean_face_eV": {"rev-vdW-DF2": 1.23, "r²SCAN+rVV10": 1.28, "optB88-vdW": 1.28, "RPBE": 1.72, "range": "0.49 eV, 36% of their mean size (0.05 eV without RPBE)", "signs": "agree"}, "in_rev-vdW-DF2": {"bonded": "Cl to 1 Si", "bonded_on_the_clean_face": "Cl to 1 Si", "bonds_to_the_slab_Å": {"Cl1–Si(s)": [2.1]}, "bader_charge_e": -0.69, "work_function_eV": {"the_layer_alone": 5.7, "with_it": 5.62}, "to_the_nearest_spectators_Å": ["Cl1–Cl(l) 3.10", "Cl1–Cl(l) 3.14", "Cl1–Cl(l) 3.27"], "structure_Å": "Cl1 0.00 0.00 1.35; Si(s) 0.17 -0.39 -0.71; Cl(l) -2.87 -0.52 0.33; Cl(l) 0.74 2.85 0.25; Cl(l) 3.25 0.34 1.45"}, "notes_on_the_results": {"doubts": ["Cl*, with the layer, moves an atom of the slab by about 1.34 Å, so it doesn't simply lie on the face as that was cut."]}, "run_times": ["a search for a fragment's layers with the learned potential PET-MAD (102 atoms): 1,778 s on 16 vCPUs (AMD EPYC).", "anneals by molecular dynamics, and relaxations with a learned potential, and not DFT (94 atoms): 93 s on one shared H100.", "relaxations with a learned potential, and not DFT, 2 runs (94 to 95 atoms): 1 to 2 s each on one shared H100.", "rev-vdW-DF2 relaxation of a slab in our DFT code, 10 runs (94 to 95 atoms): 45 to 185 s each on 16 vCPUs (AMD EPYC, Intel Xeon).", "rev-vdW-DF2 single point on a slab in our DFT code, with a search for lower electronic states, 4 runs (94 to 95 atoms): 82 to 807 s each on 16 vCPUs (AMD EPYC, Intel Xeon).", "a search for a fragment's poses with the learned potential PET-MAD (85 atoms): 50 s on 16 vCPUs (AMD EPYC).", "a search for a fragment's poses among spectators with the learned potential PET-MAD (95 atoms): 598 s on 16 vCPUs (AMD EPYC).", "r²SCAN+rVV10 single point on a slab in our DFT code, with a search for lower electronic states, 2 runs (94 to 95 atoms): 91 to 152 s each on 16 vCPUs (AMD EPYC, Intel Xeon).", "optB88-vdW single point on a slab in our DFT code, with a search for lower electronic states, 2 runs (94 to 95 atoms): 32 to 78 s each on 16 vCPUs (AMD EPYC, Intel Xeon).", "RPBE single point on a slab in our DFT code, with a search for lower electronic states, 2 runs (94 to 95 atoms): 29 to 54 s each on 16 vCPUs (AMD EPYC, Intel Xeon).", "rev-vdW-DF2 force constants of an adsorbate by finite differences in our DFT code (95 atoms): 341 s on 16 vCPUs (Intel Xeon)."]}